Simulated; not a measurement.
{"formula": "SrMgB2O5", "space_group": "P2_1/c", "property": "point defect", "of": {"defect": "B vacancy", "site": ["B", "4e", 0.183, 0.0904, 0.4325]}, "method": {"name": "HSE06 supercell at one k-point, with the atoms held where r²SCAN left them after a search in PBEsol, and corrected for its size", "program": "VASP 6.6.1, with our DFT code for the band gap and the permittivities, and pydefect 0.10.1 for the correction"}, "notes": ["VASP then ran HSE06 on six of the defect's structures and on the perfect cell, with the atoms held. Those are the states that were stable in r²SCAN or might become so, and the hybrid hasn't tested any other charge. The valence-band top is the perfect cell's highest level, moved by r²SCAN's step from its k-point to the true top, and the gap of 6.6 eV is HSE06's by our DFT code.", "Only the nearest neighbours are listed, so longer bonds may be left out.", "The remaining notes are on the crystal's structure and ground state.", "The gap in r²SCAN is typically 20 to 30% too narrow, by our tests."], "caution": "Some of these results are doubtful; see the notes after them.", "values": {"host_band_gap_eV": 6.62, "stable_charges": [2, 1, 0, -1, -3], "transition_levels": [{"charges": "+2/+1", "above_valence_band_eV": 0.23, "below_conduction_band_eV": 6.4}, {"charges": "+1/0", "above_valence_band_eV": 1.82, "below_conduction_band_eV": 4.8}, {"charges": "0/-1", "above_valence_band_eV": 2.68, "below_conduction_band_eV": 3.95}, {"charges": "-1/-3", "above_valence_band_eV": 3.8, "below_conduction_band_eV": 2.82}]}, "structure": {"cell": {"a": 6.466, "b": 5.333, "c": 12.036, "beta": 102.59}, "sites": [["Sr", "4e", 0.1852, 0.1097, 0.1905], ["Mg", "4e", 0.347, 0.5857, 0.3945], ["B", "4e", 0.183, 0.0904, 0.4325], ["B", "4e", 0.3558, 0.6334, 0.1172], ["O", "4e", 0.1281, 0.1817, 0.8845], ["O", "4e", 0.1514, 0.6226, 0.8699], ["O", "4e", 0.2849, 0.082, 0.5493], ["O", "4e", 0.3774, 0.6036, 0.2303], ["O", "4e", 0.3978, 0.6493, 0.5666]], "relaxed_in": "r²SCAN", "starting_structure": "a calculated one from the Materials Project"}, "ground_state": {"method": "r²SCAN", "program": "our DFT code", "energy_above_hull_meV_per_atom": 0, "magnetic_order": "none"}, "notes_on_the_results": {"notes": ["Charges from +3 to −3 were calculated, in a supercell of 144 atoms whose images lie 12.4 Å apart. There, at one mean-value k-point, away from Γ, VASP relaxed 48 defect structures with PBEsol, and then, with r²SCAN, the best at each charge that the defect held. A relaxation stops, often at its first step in the second functional, once it is predicted to gain under 4 meV more in the first or 8 meV in the second, and that gain is counted. One that runs out of steps may have up to 50 meV left. The size correction (after Kumagai and Oba) uses a static permittivity of 6.9 to 9.0 by axis. Of two sites it is on the one that is lowest at a charge of −3, by 0.24 eV in PBEsol. Its other charges were started only there, and on another site its levels may differ.", "As the Fermi level rises through the gap, the defect's charge goes from +2 to +1, then 0, then −1, then −3. (+2/+1) lies 0.23 eV above the valence-band top and 6.40 eV below the conduction-band bottom. (+1/0) lies 1.82 eV above the valence-band top and 4.80 eV below the conduction-band bottom. (0/−1) lies 2.68 eV above the valence-band top and 3.95 eV below the conduction-band bottom. (−1/−3) lies 3.80 eV above the valence-band top and 2.82 eV below the conduction-band bottom. It takes more than one electron at once (negative U), and there the charge −2 lies 0.15 eV higher.", "Counting from the valence-band top, the study from r²SCAN's energies, in the same gap, has (+2/+1) at 0.50 eV; (+1/0) at 1.74 eV; (0/−1) at 2.60 eV; (−1/−2) at 3.70 eV; (−2/−3) at 3.80 eV.", "At a charge of −3, one Sr atom nearby moves 2.1 Å towards the site, and then has 4 O at 2.25 to 2.57 Å. At a charge of −1, one O atom nearby moves 1.0 Å away from the site, and then has 1 B at 1.34 Å and 1 Mg at 2.01 Å, and two O have formed a bond of 1.52 Å. At a charge of 0, with one unpaired electron and 94% of the atoms' spin on two O, its 3 nearest O (at first 1.35 to 1.42 Å away) move by up to 0.6 Å outwards and 0.7 Å inwards, and two O have formed a bond of 1.35 Å. At a charge of +1, one O atom nearby moves 1.2 Å, into the empty site, and then has 2 O at 1.41 to 1.54 Å. At a charge of +2, with one unpaired electron and 86% of the atoms' spin on two O, one O atom nearby moves 1.2 Å, into the empty site, and then has 2 O at 1.31 to 1.49 Å.", "At a charge of +2, HSE06 leaves a force of 1.8 eV/Å, net of any in the perfect cell, on an atom, so that state might gain up to some tenths of an eV by relaxing.", "At a charge of −1 or above, the vacancy's holes can bond the anions around it in many ways. So further starting structures brought those anions together, or moved one towards the empty site. The most promising new structures, if any, were also relaxed in r²SCAN, and count where it finds them clearly lower. A still lower one isn't ruled out. That near the valence-band top, and at so high a charge, (+2/+1) may not lie in the gap at all, given the error of the correction for the cell's size.", "In the study in r²SCAN, the last hole at a charge of +2 is bound hardly more deeply, if at all, than one that traps itself in the perfect crystal, which gains 1.12 eV with its self-interaction avoided. So it may belong or pass to the host, and that charge may not be stable. HSE06 often makes so wide a gap too narrow, by a few tenths of an eV or, in the widest, by over 2 eV, so levels may lie further from one edge or both than is given, and one just inside the true gap may be missed."], "on_the_method": {"known_error": "This sort of defect wasn't checked systematically, but donors' levels deeper than 0.1 eV were 0.3 eV from measured ones on average, and anion vacancies' 0.5 eV."}}, "run_times": {"this_property": ["Our DFT code, r²SCAN single point (36 atoms, 24 k-points): 11 s on 4 vCPUs (AMD EPYC).", "Our DFT code, HSE06 single point with band energies (36 atoms, 12 k-points, bands at 2 k-points): 89 s on 16 vCPUs (AMD EPYC).", "Our DFT code, r²SCAN single point with band energies (36 atoms, 60 k-points, bands at 4 k-points): 10 s on 16 vCPUs (AMD EPYC).", "Our DFT code, r²SCAN DFPT Γ-point phonons, permittivity and Born charges with their ground state (36 atoms, 24 k-points, further k-points of its own for the field's response): 1.8 min on 16 vCPUs (AMD EPYC).", "pydefect, finite-size charge corrections, 55 runs: 2 to 3 s each on 4 vCPUs, summing to 2.5 min.", "Its runs, timed or not, include those on the perfect crystal, and the semilocal search for the defect's structures."]}}